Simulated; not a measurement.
{"material": "amorphous SiO₂/largely crystalline HfO₂ with an oxide layer of 50% Mg and 50% Tm, at 3.6×10¹⁴ cations/cm²", "family": "thinner and thicker dipole layers between amorphous silica and largely crystalline hafnia", "design": {"dopant": "Mg", "codopant": "Tm", "share": 50, "cations": 4}, "added_cations_1e14_per_cm2": {"Mg": 1.81, "Tm": 1.81}, "method": "Learned potentials made this structure. NEP89 quenched the two films, and PET-MAD relaxed them, and then, with every mass set to 25 u, melted the middle of the stack at 5000 K, held it at 3200 K for 4.5 ps, cooled it to 1400 K in 9 ps and then to 100 K, and relaxed it. r²SCAN in our DFT code at 500 eV (PAW, Γ point, dipole correction) then relaxed it for up to 12 steps, towards 0.12 eV/Å. Atoms tagged 0 stayed where the potentials put them, and those tagged 2 moved as one body. The undoped stacks' and crystalline oxides' values were calculated beforehand in our DFT code, with the same PAW files. A threshold shift is the vacuum step of a blank, which is the same stack with a layer of HfO₂, less this stack's. The learned potential is poor for open 4f shells, so it melted Lu in place of Tm, and only the DFT relaxation tells the two apart. There Tm is trivalent, with its 4f electrons held in the core, so their levels are left out of the gap. The blank's layer has as many cations as this one. What HSE06 adds to the blank is taken from a blank with eight. No cell was tested for whether bonds still join the silica to the hafnia.", "check_against_measurements": "At this dose the method failed its check. With La, Al and Y, mean shifts from the blank were 0.165 V off, where predicting no shift gives 0.166, though the three came out in the measured order. From the stack with no layer, which wasn't the check's zero, they were 0.05 V off. The measured values were interpolated or scaled from other doses, and the other elements and quantities are unchecked at this one. Measured with Mg alone, in other stacks: −0.2 V (Ritzenthaler et al., ICICDT 2015) and −0.5 V (Sato et al., VLSI Symposium 2008), both at unknown doses. No measured shift was compared for Tm.", "limits": "There is no silicon channel, gate metal or fixed charge, and the layer was put at the interface by hand. The potentials have no explicit long-range electrostatics. PET-MAD's energies favour large dipoles more than r²SCAN's do, so it probably exaggerates differences between layers. The slab's free faces can set its gap. The melt's height is fixed by an assumed volume for each oxide, which the added thickness mostly repeats.", "note": "This is one small glass. Its step scatters from glass to glass by 0.6 to 1.2 V, depending on the layer, so only the mean of many is a prediction. A state's shares are as our DFT code divides it among the atoms, and another division would give other shares.", "caution": "Some of these results are doubtful; see the notes after them.", "zero_of_the_shifts": "The blank only adds HfO₂ to HfO₂, which should shift nothing, yet its vacuum step lies 0.21 ± 0.05 V from that of the stack with no layer, for an unknown cause. So the zero of these shifts is unsure by about that much, and those from the blank were mostly more negative than the measured ones.", "threshold_shift_of_all_cells_V": {"mean": -0.26, "standard_error": 0.084, "cells": 127, "mean_from_the_stack_with_no_layer": -0.047}, "r2SCAN": {"vacuum_step_hafnia_less_silica_eV": -1.731, "slab_gap_eV": 3.78, "highest_filled_state_shares": {"Si": 0.04, "O": 0.95, "Hf": 0.0, "Tm": 0.0, "Mg": 0.01}, "lowest_empty_state_shares": {"Si": 0.0, "O": 0.39, "Hf": 0.61, "Tm": 0.0, "Mg": 0.0}, "threshold_shift_V": 1.065, "largest_force_left_eV_per_angstrom": 0.111, "dopants": {"Mg": {"effective_coordination_number": 4.41, "oxygen_bond_angstrom": 2.016, "share_of_its_oxygens_on_Si": 0.56, "share_of_its_oxygens_on_Hf": 0.44}, "Tm": {"effective_coordination_number": 6.24, "oxygen_bond_angstrom": 2.287, "share_of_its_oxygens_on_Si": 0.71, "share_of_its_oxygens_on_Hf": 0.57}}, "Si_O_Si_bridges": 42, "oxygens_on_one_Si": 12, "O_O_bonds": 0}, "structure_from_the_learned_potentials": {"cell_angstrom": [10.5, 10.5, 28.0], "elements": "Si O Si O O O O O O Si O O Si O O O Si O O O Si O O O Si O O O O O Si O Si Si Si Si Si Si O O O O O Si Si O O O Si O O Si O Si Si O O Si O Si O O O O Si O O O O O Si O O O O Hf O O O O Hf O O Hf O Hf Hf O O O O O Hf O Hf O Hf O Hf Hf Hf O Hf O Hf O Hf O Hf O O Hf O O Hf O Hf O O O O O O Hf Hf Hf Hf O O O O Hf O O O O O O O O O Hf O O O Tm O Tm O Mg O Mg O", "tags": "110101100111101110000000111110101111000111001001001010011001101110010001122221121222121211112112111212122211222112112211121112211222222211112212111111111", "positions_angstrom": [[6.963, 1.331, 14.005], [9.518, 1.466, 10.668], [9.562, 9.841, 6.753], [1.964, 7.499, 12.923], [8.583, 8.67, 6.145], [0.905, 1.693, 12.306], [2.673, 0.099, 13.216], [3.155, 3.699, 8.308], [9.185, 4.072, 6.048], [1.08, 6.66, 14.037], [5.143, 8.918, 9.499], [0.284, 10.358, 14.102], [6.694, 8.628, 9.848], [2.905, 9.26, 8.04], [0.891, 7.714, 15.228], [5.365, 3.517, 9.636], [3.551, 9.401, 9.579], [1.441, 1.63, 7.743], [7.373, 2.01, 6.227], [2.531, 6.176, 7.758], [7.741, 3.559, 6.679], [5.068, 5.57, 8.037], [2.299, 7.861, 5.817], [6.284, 1.317, 8.499], [1.135, 0.145, 12.716], [1.304, 2.809, 10.01], [3.519, 0.274, 10.384], [4.112, 3.301, 12.024], [8.523, 5.794, 11.283], [8.574, 0.166, 7.77], [7.079, 6.175, 11.892], [7.752, 3.458, 8.334], [3.33, 5.133, 15.146], [6.664, 2.666, 9.294], [4.678, 4.275, 10.888], [8.062, 0.867, 11.144], [7.122, 0.737, 7.242], [2.515, 6.272, 6.14], [0.587, 4.054, 7.763], [0.748, 9.44, 11.665], [7.54, 9.958, 10.458], [3.654, 5.356, 10.217], [2.121, 0.061, 5.839], [1.067, 1.28, 6.174], [10.056, 5.642, 11.754], [4.037, 5.784, 5.663], [10.129, 0.573, 5.84], [2.708, 8.214, 10.402], [3.575, 5.255, 8.592], [0.416, 9.106, 7.264], [8.023, 0.823, 12.789], [7.108, 8.424, 6.844], [10.23, 6.091, 13.316], [5.492, 5.781, 6.477], [1.964, 9.177, 6.714], [6.702, 7.535, 11.086], [7.146, 5.934, 13.517], [1.657, 3.068, 8.48], [7.347, 8.009, 8.403], [0.186, 2.526, 11.127], [0.502, 6.726, 10.942], [6.373, 9.893, 6.684], [5.923, 5.022, 11.66], [1.858, 5.307, 14.5], [1.493, 7.974, 11.418], [0.985, 2.749, 5.465], [1.237, 5.369, 5.592], [7.129, 2.145, 10.754], [6.233, 7.219, 6.211], [6.572, 4.59, 6.151], [0.334, 4.105, 6.162], [10.309, 4.035, 11.609], [6.036, 6.884, 16.757], [2.378, 8.111, 20.714], [0.615, 3.177, 22.529], [4.127, 6.997, 21.001], [5.873, 5.59, 20.515], [0.616, 1.5, 18.855], [7.574, 4.153, 18.553], [7.632, 0.37, 22.466], [5.952, 0.205, 18.466], [4.123, 3.181, 22.528], [0.622, 0.368, 22.472], [4.121, 1.746, 21.003], [7.722, 1.538, 18.781], [0.627, 6.994, 21.008], [9.176, 5.42, 18.316], [7.619, 3.18, 22.525], [4.304, 4.227, 18.685], [9.635, 3.661, 17.236], [0.552, 9.417, 18.794], [2.106, 3.624, 17.518], [9.37, 4.33, 22.102], [5.496, 1.555, 13.393], [5.995, 5.482, 18.352], [2.366, 0.334, 20.517], [9.266, 10.366, 18.392], [8.862, 6.138, 16.478], [7.62, 2.746, 17.033], [2.369, 4.329, 22.102], [2.346, 10.308, 18.43], [5.871, 2.862, 20.707], [9.075, 9.925, 15.116], [4.12, 5.621, 22.469], [0.617, 1.744, 21.0], [4.134, 8.429, 22.529], [7.472, 6.801, 15.293], [4.384, 9.469, 18.267], [5.872, 4.331, 22.096], [7.627, 8.43, 22.527], [5.878, 8.114, 20.706], [4.248, 7.917, 16.947], [2.32, 8.643, 17.183], [9.37, 5.59, 20.522], [2.572, 5.366, 18.441], [2.054, 0.804, 16.633], [9.38, 9.582, 22.098], [9.381, 8.111, 20.714], [0.648, 6.281, 18.515], [3.968, 1.467, 18.813], [8.215, 8.318, 14.438], [0.632, 8.426, 22.535], [9.385, 1.144, 16.664], [4.256, 2.858, 17.238], [0.626, 2.301, 17.118], [7.623, 1.746, 20.996], [5.88, 9.579, 22.098], [7.647, 6.642, 18.928], [4.221, 8.807, 15.274], [5.875, 0.337, 20.515], [7.618, 5.622, 22.474], [7.627, 6.997, 21.002], [4.124, 0.37, 22.471], [2.368, 2.858, 20.717], [9.376, 0.336, 20.511], [2.364, 5.586, 20.519], [5.835, 1.571, 16.981], [4.553, 5.66, 14.293], [4.133, 6.74, 18.861], [7.278, 0.254, 15.151], [0.621, 5.619, 22.479], [2.379, 9.579, 22.103], [7.469, 9.501, 18.414], [9.369, 2.864, 20.709], [3.235, 5.995, 16.576], [5.507, 3.85, 13.762], [3.695, 3.525, 15.34], [2.298, 9.54, 15.096], [9.51, 9.062, 16.796], [0.503, 7.898, 17.23], [7.31, 2.791, 14.736], [3.946, 1.21, 12.076], [5.954, 4.076, 16.746]]}, "structure_after_r2SCAN": {"cell_angstrom": [10.5, 10.5, 28.0], "elements": "Si O Si O O O O O O Si O O Si O O O Si O O O Si O O O Si O O O O O Si O Si Si Si Si Si Si O O O O O Si Si O O O Si O O Si O Si Si O O Si O Si O O O O Si O O O O O Si O O O O Hf O O O O Hf O O Hf O Hf Hf O O O O O Hf O Hf O Hf O Hf Hf Hf O Hf O Hf O Hf O Hf O O Hf O O Hf O Hf O O O O O O Hf Hf Hf Hf O O O O Hf O O O O O O O O O Hf O O O Tm O Tm O Mg O Mg O", "tags": "110101100111101110000000111110101111000111001001001010011001101110010001122221121222121211112112111212122211222112112211121112211222222211112212111111111", "positions_angstrom": [[7.096, 1.161, 13.846], [9.559, 1.419, 10.482], [9.562, 9.841, 6.753], [1.97, 7.483, 12.797], [8.583, 8.67, 6.145], [0.818, 1.636, 12.266], [2.732, 0.057, 13.023], [3.155, 3.699, 8.308], [9.185, 4.072, 6.048], [1.137, 6.5, 13.838], [5.166, 8.899, 9.449], [0.401, 10.15, 13.912], [6.701, 8.606, 9.827], [2.905, 9.26, 8.04], [1.002, 7.467, 15.085], [5.347, 3.465, 9.593], [3.588, 9.387, 9.54], [1.441, 1.63, 7.743], [7.373, 2.01, 6.227], [2.531, 6.176, 7.758], [7.741, 3.559, 6.679], [5.068, 5.57, 8.037], [2.299, 7.861, 5.817], [6.284, 1.317, 8.499], [1.194, 0.083, 12.536], [1.373, 2.781, 10.017], [3.562, 0.26, 10.328], [4.21, 3.252, 11.996], [8.56, 5.823, 11.081], [8.574, 0.166, 7.77], [7.132, 6.126, 11.762], [7.752, 3.458, 8.334], [3.407, 4.96, 14.836], [6.676, 2.658, 9.287], [4.696, 4.243, 10.848], [8.128, 0.823, 11.018], [7.122, 0.737, 7.242], [2.515, 6.272, 6.14], [0.587, 4.054, 7.763], [0.798, 9.406, 11.454], [7.555, 9.934, 10.376], [3.656, 5.329, 10.219], [2.121, 0.061, 5.839], [1.067, 1.28, 6.174], [10.073, 5.592, 11.573], [4.037, 5.784, 5.663], [10.129, 0.573, 5.84], [2.796, 8.153, 10.332], [3.575, 5.255, 8.592], [0.416, 9.106, 7.264], [8.18, 0.69, 12.654], [7.108, 8.424, 6.844], [10.256, 5.997, 13.145], [5.492, 5.781, 6.477], [1.964, 9.177, 6.714], [6.707, 7.533, 11.082], [7.276, 5.743, 13.362], [1.657, 3.068, 8.48], [7.347, 8.009, 8.403], [0.182, 2.473, 11.041], [0.56, 6.664, 10.795], [6.373, 9.893, 6.684], [5.997, 4.982, 11.511], [1.948, 5.127, 14.15], [1.527, 7.928, 11.27], [0.985, 2.749, 5.465], [1.237, 5.369, 5.592], [7.188, 2.129, 10.732], [6.233, 7.219, 6.211], [6.572, 4.59, 6.151], [0.334, 4.105, 6.162], [10.238, 3.975, 11.466], [6.207, 6.704, 16.467], [2.551, 7.856, 20.402], [0.788, 2.923, 22.217], [4.3, 6.742, 20.689], [6.046, 5.336, 20.203], [0.777, 1.287, 18.537], [7.718, 3.936, 18.23], [7.804, 0.116, 22.154], [6.127, -0.015, 18.154], [4.296, 2.927, 22.216], [0.794, 0.114, 22.16], [4.294, 1.491, 20.691], [7.901, 1.309, 18.492], [0.8, 6.74, 20.696], [9.358, 5.18, 18.032], [7.792, 2.925, 22.213], [4.47, 4.011, 18.362], [9.815, 3.446, 16.967], [0.715, 9.214, 18.495], [2.242, 3.402, 17.253], [9.542, 4.075, 21.79], [5.644, 1.458, 13.248], [6.159, 5.272, 18.028], [2.538, 0.079, 20.206], [9.429, 10.164, 18.1], [9.099, 5.958, 16.221], [7.805, 2.536, 16.739], [2.542, 4.074, 21.791], [2.528, 10.096, 18.113], [6.044, 2.607, 20.396], [9.174, 9.768, 14.865], [4.292, 5.366, 22.157], [0.79, 1.489, 20.688], [4.306, 8.174, 22.217], [7.703, 6.655, 15.083], [4.574, 9.255, 17.93], [6.045, 4.076, 21.785], [7.8, 8.175, 22.215], [6.05, 7.859, 20.394], [4.396, 7.697, 16.627], [2.483, 8.434, 16.906], [9.543, 5.335, 20.21], [2.722, 5.148, 18.139], [2.213, 0.586, 16.325], [9.553, 9.327, 21.786], [9.554, 7.857, 20.402], [0.813, 6.088, 18.298], [4.12, 1.24, 18.505], [8.363, 8.157, 14.135], [0.805, 8.172, 22.223], [9.52, 0.952, 16.364], [4.404, 2.658, 16.93], [0.795, 2.074, 16.795], [7.795, 1.491, 20.684], [6.053, 9.324, 21.786], [7.82, 6.405, 18.62], [4.35, 8.602, 14.968], [6.047, 0.082, 20.203], [7.791, 5.368, 22.162], [7.8, 6.742, 20.69], [4.297, 0.116, 22.159], [2.541, 2.603, 20.405], [9.548, 0.082, 20.199], [2.536, 5.331, 20.207], [6.002, 1.409, 16.719], [4.632, 5.532, 14.022], [4.295, 6.51, 18.544], [7.342, 0.035, 14.959], [0.794, 5.364, 22.167], [2.551, 9.325, 21.791], [7.638, 9.283, 18.127], [9.542, 2.609, 20.397], [3.31, 5.805, 16.271], [5.717, 3.757, 13.644], [3.796, 3.369, 15.07], [2.403, 9.278, 14.795], [9.642, 8.865, 16.508], [0.645, 7.716, 17.028], [7.551, 2.592, 14.551], [4.051, 1.176, 11.984], [6.102, 3.91, 16.372]]}, "notes_on_the_results": {"known_limit": "Where our DFT code holds a lanthanide's 4f shell in the core, it uses pslibrary's PAW files with an added f projector. That projector was set by agreement with VASP, so a repeat in VASP isn't wholly independent. "}, "run_times": ["melt and quench of 2 cells with the learned potential PET-MAD, 64 runs (153 atoms): 1,889 to 3,567 s each on 4 vCPUs (AMD EPYC, Intel Xeon).", "r²SCAN relaxation in our DFT code, 128 runs (153 atoms): 100 to 646 s each on 16 vCPUs (AMD EPYC, Intel Xeon).", "HSE06 single point in our DFT code, 4 runs (153 atoms): 414 to 759 s each on 16 vCPUs (AMD EPYC)."]}